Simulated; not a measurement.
{"step": "CH3C(C)NCHC* → CH2C(C)NCHC* + H*", "face": "Ni(111)", "about": "Part of a network of reactions for the thermal atomic layer deposition of Ni on itself. The slab was cut from the crystal at rev-vdW-DF2's lattice (a = 3.497 Å), and is 6.1 Å thick, with its lowest 50% of atoms held. It's a magnet in rev-vdW-DF2, with up to 0.7 μB on an atom, and the learned potentials that proposed its structures take no spin. In rev-vdW-DF2's tests of this slab with Cl, CO and an adatom, a finer k-mesh than the energies' moved an energy of adsorption by up to 0.01 eV (0.8%), a wider cell (where the site was the same) by 0.007 eV (0.4%), and more held layers by 0.01 eV (0.6%), where the percentages are of those energies' mean size. r²SCAN+rVV10 makes the clean slab a stronger magnet than rev-vdW-DF2 does (0.81 μB an atom against 0.65), and can stand apart on it: counted from CH₄ and H₂, it puts a C atom 0.48 eV higher, against at most 0.13 on the pure metals without spin.", "method": "Plane-wave PAW DFT in our DFT code. rev-vdW-DF2 made the structures and vibrations, from starts that learned potentials proposed, and r²SCAN+rVV10, optB88-vdW and RPBE are single points on those structures. optB88-vdW is close kin to rev-vdW-DF2, so their agreement shows little, and RPBE has no dispersion, so it binds large fragments too weakly. A star marks what is adsorbed. Each fragment is alone in its cell on a clean face, where a film that grows is crowded and rough. Energies are electronic, with no zero-point energy unless they say so. The slab is Ni64, with its lowest 32 atoms held, in a cell of 0.85 nm² by 22.5 Å, with a dipole correction. Its k-mesh is 2×2 shifted for structures and 3×3 shifted for energies, which are extrapolated from a Gaussian smearing of 0.2 eV. Each energy had a search for lower electronic states. rev-vdW-DF2's also tested for a magnet, and the other methods have spin only where it found one. Wavenumbers are with the slab held still, so by the reduced mass the stretch of a bond to one of its atoms is too low, by up to about half where that atom is much the lighter. Reactants and products are each at their lowest found, and apart, from runs that aren't among those timed here. Atoms count as bonded within 1.22 times the sum of their covalent radii plus 0.1 Å, and hollows of different stacking aren't told apart.", "search": "The learned potential PET-MAD began 18 scans and 40 guesses with the bonds half made, and refined the lowest, which it also tried at 24 other places. Another learned potential climbed from 32 copies of the lowest tops. DFT tried 4 of the lowest paths, and a lower one may exist. Moves between sites and conformers are taken to be faster than the step. One calculator jumped between all these structures, which is the likely cause of any warning on its trajectory's energy.", "known_errors": ["Against 15 barriers of small molecules on Ru, Rh, Ir and NiAl, derived from measurements (three are those of functionals that match molecular beams, one of them RPBE), the mean absolute error was 0.41 eV (46% of the mean size) in rev-vdW-DF2, 0.50 (55%) in r²SCAN+rVV10, 0.35 (39%) in optB88-vdW and 0.16 (18%) in RPBE. On average rev-vdW-DF2 put the 7 from the gas 0.56 eV (77%) too low, the 5 splittings on the surface 0.29 eV (31%) too low and the 3 recombinations 0.28 eV (22%) too high. In rev-vdW-DF2, 29 differences between them of over 0.2 eV (0.87 on average) were 58% off, and 86% had the right sign. So rev-vdW-DF2 missed our pass mark (0.2 eV and 25%, with differences under 50% off and 85% right in sign). RPBE met it. Trends between faces are barely tested. No measured case had a halogen, a precursor or a large ligand, or was on Mo or a silicide.", "A random 162 steps were searched again on PET-MAD alone, about three times as hard and from another seed. In rev-vdW-DF2 its top was over 0.1 eV lower (about 14% of a typical barrier) in 24, and that much higher in 11. Only 10 of the lower ones were converged saddles that lead to the products, and those were at most 0.5 eV lower.", "As a test of the program alone, VASP made r²SCAN+rVV10 single points on the same structures for 1099 steps of smaller fragments without spin. Its barriers differed from our DFT code's by a mean 0.004 eV (0.6% of their mean size), and by at most 0.03."], "outcome": "The top is a saddle that was converged on DFT's forces, with a negative curvature along its mode. DFT relaxations from its two sides gave the structures before and after it. Those could stop at 0.05 eV/Å, so either may be a shelf and no true minimum.", "top_above_the_reactants_eV": {"rev-vdW-DF2": 1.25, "r²SCAN+rVV10": 1.39, "optB88-vdW": 1.37, "RPBE": 1.68, "range": "0.43 eV, 30% of their mean size (0.14 eV without RPBE)"}, "reaction_energy_eV": {"rev-vdW-DF2": 0.56, "r²SCAN+rVV10": 0.56, "optB88-vdW": 0.71, "RPBE": 1.1, "range": "0.54 eV, 74% of their mean size (0.15 eV without RPBE)", "signs": "agree"}, "rates": {"about": "By transition-state theory, at kT/h over the highest in free energy of the top and the two sides, with no tunnelling, diffusion or count of equivalent paths. Where two fragments meet, a constant is per site, and is to be multiplied by both coverages. The adsorbate's atoms vibrate harmonically on a rigid slab, with imaginary modes and those under 50 cm⁻¹ raised to that, which understates the entropy of what is loosely bound.", "°C": [200, 300, 400], "forward": {"rev-vdW-DF2_zero_point_change_to_the_top_eV": -0.17, "rev-vdW-DF2_prefactor_over_the_top_at_300_°C_per_s": "5.9e+11", "log10_rate_constant_per_s": {"rev-vdW-DF2": [0.3, 2.3, 3.8], "r²SCAN+rVV10": [-1.2, 1.1, 2.7], "optB88-vdW": [-1.0, 1.3, 2.9], "RPBE": [-4.3, -1.5, 0.5], "range": [4.6, 3.8, 3.3], "range_without_RPBE": [1.5, 1.2, 1.1]}}, "backward": {"rev-vdW-DF2_zero_point_change_to_the_top_eV": -0.02, "rev-vdW-DF2_prefactor_over_the_top_at_300_°C_per_s": "1.2e+13", "log10_rate_constant_per_s": {"rev-vdW-DF2": [5.8, 7.1, 8.1], "r²SCAN+rVV10": [4.4, 5.9, 7.0], "optB88-vdW": [6.2, 7.5, 8.3], "RPBE": [7.0, 8.1, 8.9], "range": [2.6, 2.2, 1.9], "range_without_RPBE": [1.8, 1.6, 1.3]}}}, "in_rev-vdW-DF2": {"apart": {"CH3C(C)NCHC*": "C to 3 Ni (×2)", "CH2C(C)NCHC*": "C to 3 Ni (×3); C to 1 Ni", "H*": "H to 3 Ni"}, "along_the_path": {"before": {"eV_against_the_top_on_the_structures_mesh": -0.99, "parting_C7–H10_Å": 1.1, "bonded": "C to 3 Ni (×2); C to 1 Ni"}, "top": {"eV_against_the_top_on_the_structures_mesh": 0.0, "parting_C7–H10_Å": 1.56, "bonded": "C to 3 Ni (×2); C to 1 Ni (×2); H to 1 Ni"}, "after": {"eV_against_the_top_on_the_structures_mesh": -0.42, "parting_C7–H10_Å": 2.38, "bonded": "C to 3 Ni (×2); C to 1 Ni (×2); H to 3 Ni"}}, "at_the_top": {"bonds_to_the_slab_Å": {"C1–Ni(s)": [1.83, 1.83, 1.91], "C5–Ni(s)": [2.12], "C6–Ni(s)": [1.83, 1.85, 1.88], "C7–Ni(s)": [2.18], "H10–Ni(s)": [1.58]}, "own_bonds_Å": {"C1–C2": 1.45, "C2–N4": 1.3, "N4–C5": 1.38, "C5–C6": 1.45, "C5–C7": 1.49}, "bader_charge_e": -0.95, "bader_charges_e": {"C1": -0.46, "C2": 0.64, "N4": -1.1, "C5": 0.38, "C6": -0.44, "C7": -0.12}, "work_function_eV": {"clean": 5.33, "with_it": 4.89}, "d_band_centre_of_the_bonded_atoms_when_clean_eV": -1.46, "moment_of_the_cell_μB": {"clean": 41.45, "with_it": 37.74}, "largest_move_of_a_slab_atom_Å": 0.22, "wavenumbers_cm-1": "986i 129 173 225 276 305 360 431 446 466 514 521 555 618 666 690 844 879 988 1043 1073 1161 1218 1309 1367 1462 1562 2962 2995 3039", "structure_Å": "C1 0.00 0.00 1.20; C2 -0.53 0.19 2.54; H3 0.04 -0.26 3.36; N4 -1.57 0.89 2.88; C5 -2.54 1.40 2.04; C6 -3.39 0.61 1.19; C7 -2.94 2.82 2.24; H8 -2.34 3.34 2.99; H9 -4.02 2.98 2.40; H10 -2.31 3.84 1.24; Ni(s) 1.42 -0.82 0.21; Ni(s) 0.30 1.36 0.01; Ni(s) -1.02 -0.92 0.00; Ni(s) -2.14 1.31 -0.04; Ni(s) -3.48 -0.88 0.12; Ni(s) -4.71 1.26 0.06; Ni(s) -3.42 3.42 0.20"}}, "run_times": ["a search for a fragment's poses with the learned potential PET-MAD (74 atoms): 799 s on 16 vCPUs (Intel Xeon).", "a search for a step's saddles with the learned potential PET-MAD (74 atoms): 601 s on 16 vCPUs (AMD EPYC).", "rev-vdW-DF2 search for a saddle and its ends in our DFT code, with the learned potential PET-MAD choosing the steps, 2 runs (74 atoms): 820 to 3,136 s each on 16 vCPUs (Intel Xeon).", "rev-vdW-DF2 relaxation of a slab in our DFT code (64 atoms): 78 s on 16 vCPUs (AMD EPYC).", "rev-vdW-DF2 single point on a slab in our DFT code, with a search for lower electronic states, 3 runs (64 to 74 atoms): 145 to 298 s each on 16 vCPUs (AMD EPYC, Intel Xeon).", "r²SCAN+rVV10 single point on a slab in our DFT code, with a search for lower electronic states, 2 runs (64 to 74 atoms): 550 to 711 s each on 16 vCPUs (AMD EPYC, Intel Xeon).", "optB88-vdW single point on a slab in our DFT code, with a search for lower electronic states, 2 runs (64 to 74 atoms): 158 to 181 s each on 16 vCPUs (AMD EPYC).", "RPBE single point on a slab in our DFT code, with a search for lower electronic states, 2 runs (64 to 74 atoms): 166 to 316 s each on 16 vCPUs (AMD EPYC, Intel Xeon).", "searches for saddles and their ends with a learned potential, and not DFT (74 atoms): 20 s on one shared H100.", "rev-vdW-DF2 force constants of an adsorbate by finite differences in our DFT code, 2 runs (74 atoms): 577 to 922 s each on 16 vCPUs (AMD EPYC)."]}